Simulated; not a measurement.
{"formula": "BaIrF6", "space_group": "R-3m", "property": "band gap", "method": {"name": "HSE06, without phonons or spin–orbit coupling", "program": "The DFT code (and the DFT code for the ground state's spin–orbit coupling)", "known_error": "In our one test on a magnet of a 4d or 5d metal HSE06's gap was about 2 eV wider than the measured one, and in 44 magnetic insulators of 3d metals it missed by 0.7 eV on average."}, "notes": ["Spin–orbit coupling, which is left out, may change this gap.", "An atomic sphere holds only a third to three quarters of a 4d or 5d ion's spin.", "Coordinates of k are in the reciprocal axes of the conventional cell.", "The remaining notes are on the crystal's structure and ground state.", "The magnetic orders were compared without spin–orbit coupling, which is strong on Ir, and can change which is lowest.", "r²SCAN can choose the wrong magnetic order, or give one to a crystal that really has none."], "caution": "The crystal's structure or ground state is in some doubt; see the notes after the results.", "structure": {"cell": {"a": 7.487, "c": 7.287}, "sites": [["Ba", "3a", 0, 0, 0], ["Ir", "3b", 0, 0, 0.5], ["F", "18h", 0.1174, 0.8826, 0.666]], "relaxed_in": "r²SCAN", "starting_structure": "a calculated one from the Alexandria database"}, "values": {"band_gap_eV": 2.15, "gap_type": "direct", "valence_top_at": "zone-boundary point k = (0.5, 0.5, 0)", "conduction_bottom_at": "zone-boundary point k = (0.5, 0.5, 0)", "least_direct_gap_eV": 2.15, "band_gap_with_spin_orbit_eV": null, "sizes_of_the_largest_moments_within_atomic_spheres_μB": {"Ir": 0.54}}, "ground_state": {"method": "r²SCAN", "program": "The DFT code, and the DFT code for spin–orbit coupling, in r²SCAN's locally collinear form", "energy_above_hull_meV_per_atom": 0, "band_gap_eV": 0.54, "band_gap_with_spin_orbit_eV": 0.82, "magnetic_order": "ferromagnetic", "kind_of_order_is_decided_in_this_method": false}, "notes_on_the_results": {"notes": ["Both edges belong to the minority spin.", "HSE06 with spin–orbit coupling isn't set up here for magnets. The change that the coupling makes in r²SCAN would leave a gap of 2.42 eV, but what it does to this partly filled shell there needn't hold in HSE06.", "The remaining notes are on the crystal's structure and ground state.", "The magnetic order is undecided, since the lowest states are too close to rank with confidence.", "A distortion to a lower symmetry strains the crystal by up to 2.7% and shifts atoms by up to 0.01 Å, which is averaged out in the structure that is given.", "Spin–orbit coupling takes the ground state's largest spin moment from 0.52 to 0.06 μB.", "The two runs' gaps are 0.85 eV with the coupling and 0.57 eV without it, and the gap that is given adds that change to the ground state's own. The spins' common axis was held where it started, and another may be lower in energy.", "With spin–orbit coupling, Ir's spin density can point many ways within each atom, and r²SCAN has no unique form for that. The run with it takes the locally collinear form, which follows the spin's direction at each point. The gap and Ir's spin can depend strongly on that choice, and on the code. The projected form, which is the DFT code's default and takes only the spin along one axis, tends to give narrower gaps, and the multicollinear form wider ones. None is known to be the most accurate."]}, "run_times": {"this_property": ["HSE06 single point with band energies (8 atoms, 75 k-points, bands at 5 k-points, spin-polarised): 24 s on 16 vCPUs (AMD EPYC)."]}}